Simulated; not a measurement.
{"title": "CH₃F breaking the Si–N back bond of (*N)₃SiF, on amorphous Si₃N₄ with 4.3 F and 4.3 NH per nm², at site 1", "sort": "cleavage of a back bond", "process": "chemical etching, by neutral molecules or atoms in a vacuum, with no ions, light or solvent", "equation": "(*N)₃SiF + CH₃F(g) → (*N)₂SiF₂ + *N(CH₃)", "notation": "A star marks an atom that is bound to the rest of the solid, a dot a dangling bond, and (g) one molecule or atom in the gas.", "surface": "amorphous Si₃N₄ with 4.3 F and 4.3 NH per nm². The values are those of this slab's site 1 alone, and a glass's other sites can differ widely, even with the same formula.", "molecules": ["CH₃F, fluoromethane"], "series": [{"series": "A molecule breaks one of a surface atom's bonds (the proton's relay: none; the surface: amorphous Si₃N₄ with 4.3 F and 4.3 NH per nm²; the site: 1; the bond: to *N (a back bond); the atom's end groups: F; the atom's bonds to the solid: 3)", "what_changes": "the etchant", "here": "CH₃F"}, {"series": "A molecule breaks one of a surface atom's bonds (the etchant: CH₃F; the proton's relay: none; the atom's end groups: F; the atom's bonds to the solid: 3; the kind of bond: one to the solid)", "what_changes": "the surface and its site", "here": "amorphous Si₃N₄ with 4.3 F and 4.3 NH per nm²; site 1; (*N)₃SiF; bond to *N (a back bond)"}, {"series": "A molecule breaks one of a surface atom's bonds (the etchant: CH₃F; the proton's relay: none; the surface: amorphous Si₃N₄ with 4.3 F and 4.3 NH per nm²; the site: 1; the atom's end groups at first: F; the kind of bond: one to the solid; the earlier steps' gas: HF)", "what_changes": "the number of earlier steps on that atom", "here": "0, (*N)₃SiF, bond to *N (a back bond)"}], "method": {"slab": "The slab was cut from a glass that learned NEP potentials quenched from the melt, and that r²SCAN+rVV10 relaxed to zero stress. Its lower part is held, and the cut bonds there are capped with H. The learned PET-MAD-S 1.6 annealed both the glass and the slab's top, and r²SCAN+rVV10 then chose among several forms. For this record DFT relaxed all but the 39 held atoms of the slab's 95 (Si₃₁N₄₁H₁₈F₅), in a periodic cell of 10.73 by 10.87 Å at 87° (1.16 nm²) that is 25 Å high. The cell's sides and the held atoms' places were set beforehand, with our DFT code, another plane-wave PAW code.", "dft": "Plane-wave PAW DFT in VASP 6.6.1, with a cutoff of 500 eV, the Γ point alone, Gaussian smearing of 0.01 eV and a dipole correction. Each gas is one molecule in a box, at the same cutoff. The PAW datasets are VASP's C_GW_new, F_GW_new, H_GW, N_GW_new and Si, whose projectors are applied in real space on slabs. Structures were converged on r²SCAN+rVV10's own forces, to 0.03 eV/Å unless a doubt says otherwise, by our optimiser, in which a learned potential only chooses the next point. Each energy is then a single point from a fresh start, with its total moment held at a whole number. Where a closed shell on a slab had orbitals that polarise easily, or a narrow gap, a start with opposed moments was tried too, and a triplet if that won, if the gap was narrow or, in r²SCAN+rVV10, if one atom had filled and empty levels close together. A molecule with a small gap was tried at other total moments. Other methods began from r²SCAN+rVV10's moments, and on a slab kept an open shell's total. The lowest state is given, and that search can miss a lower one. The values in HSE06-D3(BJ), rev-vdW-DF2 and RPBE are such single points on r²SCAN+rVV10's structures, and not those methods' own minima or saddles. RPBE has no dispersion term, so can put a state that dispersion binds, as it does a large adsorbed molecule, far too high. Short launches in RPBE start each run, seed its spins, and print the charges of r²SCAN+rVV10's orbitals, which they then hold still. Their energies and forces, of which VASP can warn, aren't used. HSE06's exact exchange is on VASP's coarser grid (PRECFOCK = Fast), which by an estimate puts about 1% of such cases off by 0.02 to 0.05 eV, or over 10% of a small value.", "search": "Paths were searched with the potential PET-MAD (PET-MAD-S 1.6, learned from r²SCAN without spin), with D3(BJ) added. From 3 choices of reacting atoms it relaxed 112 poses with the bonds half made, tried to climb from 17 of them to saddles, and drove the bonds from 10 other starts, and found 4 paths, repeats included. 3 of the lowest paths were then tried in DFT. The record gives one that runs downhill from the gas if there is one, and otherwise the lowest, preferring those without side reactions. Each saddle has a negative curvature in DFT, and was followed down on both sides. A lower path, or another reaction altogether, may exist. Any barrier between the gas and the path's start wasn't searched for in DFT. Beside those counts, a second search from 37 new starts, with another learned potential, offered DFT one further path. The path that is given came from it. The lowest product was also sought by a second search, from new starts.", "zero_point_terms": "They are harmonic, from the vibrations of 12 atoms at and around the reacting bonds, with all the others held. DFT's are from central differences of 0.03 Å, which soften the turning of an X–H, so that a free H₂'s or HF's reads up to about 200i cm⁻¹. "}, "known_errors": ["Where 17 saddles from the same search were set against experiments, mostly for small molecules on silicon and metals, r²SCAN+rVV10's energy from the gas was off by 0.38 eV on average (70% of their mean size), and too low in 16. Against seven measured activation energies of eliminations from silanes, halodisilanes and germanes in the gas, r²SCAN+rVV10 with zero-point terms was off by 0.18 eV on average (8%), and missed our mark on the changes between like reactions (0.28 eV off, or about 100% of their mean size). On those molecules ωB97M-V (7%) and CCSD(T) (5%) met our marks. The highest step of one atom's removal didn't predict the measured activation energies of eight whole etches of Si and SiO₂, and missed our mark. Three of those, all by halogens or their atoms, had a stage for which no path to a stable product was found, and the other five were off by 0.8 eV on average (about 80%). These checks, and any counts of repeated searches, are from calculations in our DFT code, another code. The quickest 26 of 28 steps that were searched afresh in both codes had the same sort of outcome, though in one a search found only a part of the path. Their r²SCAN+rVV10 barriers and other energies differed by a mean 0.018 eV (under 2%), and by at most 0.05 eV but for two reaction energies (0.13 and 0.28 eV), whose searches probably found different products. The other 2 weren't compared.", "In a random 44 steps with a whole barrier, a harder search from another seed moved that by a mean 0.04 eV (3%), and lowered no highest saddle by over 0.05 eV, but in two it found only a barrier 0.3 or 0.5 eV (5 or 48%) higher. Of eight with a partial or stray path, it lowered one by 1.05 eV (75% of those barriers' mean). Of 11 with no barrier, it gave a saddle in one. ", "Energies are electronic ones, extrapolated to no smearing, with no zero-point, thermal or entropy terms and no spin–orbit coupling. They hold for this slab and coverage, and the slab's size wasn't varied for this case."], "doubts": ["This is one patch of 1.2 nm² of one glass, whose sites differ from each other and from other patches'. Its top has tetrahedra that share an edge, which may be unusually reactive.", "Some of these results are doubtful; see the notes after them."], "reacting_bonds": {"mechanism_searched": "The reacting Si atom gains F, and the N atom from which it parts gains CH₃.", "site_and_mechanism": "directly", "bonds_to_form": ["Si71–F100", "N58–C96"], "bonds_to_break": ["F100–C96", "Si71–N58"]}, "outcome": "Two saddles were found on the path.", "values": [{"quantity": "barrier", "definition": "The energy of saddle 1 less that of the path's start. It's the path's largest rise from a minimum to a later saddle. Each method takes its own largest such value, among the sound states that it calculated, so in HSE06-D3(BJ) and RPBE it's from the path's start to saddle 2.", "eV": {"r²SCAN+rVV10": 2.25, "HSE06-D3(BJ)": 2.52, "rev-vdW-DF2": 2.25, "RPBE": 2.44}, "agreement": "The slab's 3 methods with dispersion span 0.27 eV, or 12% of r²SCAN+rVV10's value.", "zero_point_term_to_add_eV": {"r²SCAN+rVV10": -0.01}}, {"quantity": "saddle's energy from the gas", "definition": "The energy of saddle 1 less that of the reactants apart. It's negative where the saddle lies below the gas's level. Each method takes its own largest such value, among the sound states that it calculated, so in HSE06-D3(BJ) and RPBE it's from the reactants apart to saddle 2.", "eV": {"r²SCAN+rVV10": 1.85, "HSE06-D3(BJ)": 2.13, "rev-vdW-DF2": 1.88, "RPBE": 2.42}, "agreement": "The slab's 3 methods with dispersion agree on the sign, and span 0.28 eV, or 15% of r²SCAN+rVV10's value. RPBE, without dispersion, has the same sign as r²SCAN+rVV10.", "zero_point_term_to_add_eV": {"r²SCAN+rVV10": 0.03}}, {"quantity": "reverse barrier", "definition": "The energy of saddle 1 less that of the path's end. It's the largest such rise on the way back from the path's end. Each method takes its own largest such value, among the sound states that it calculated, so in HSE06-D3(BJ) and RPBE it's from the path's end to saddle 2.", "eV": {"r²SCAN+rVV10": 3.05, "HSE06-D3(BJ)": 3.24, "rev-vdW-DF2": 2.89, "RPBE": 2.63}, "agreement": "The slab's 3 methods with dispersion span 0.35 eV, or 11% of r²SCAN+rVV10's value.", "zero_point_term_to_add_eV": {"r²SCAN+rVV10": -0.1}}, {"quantity": "largest rise", "definition": "Each method's own largest rise from one state to a later one, between the reactants and the products, among the states that it calculated. In r²SCAN+rVV10 it's from the path's start to saddle 1.", "eV": {"r²SCAN+rVV10": 2.25, "HSE06-D3(BJ)": 2.52, "rev-vdW-DF2": 2.25, "RPBE": 2.44}, "agreement": "The slab's 3 methods with dispersion span 0.27 eV, or 12% of r²SCAN+rVV10's value.", "zero_point_term_to_add_eV": {"r²SCAN+rVV10": -0.01}}, {"quantity": "adsorption energy", "definition": "The energy of the path's start less that of the reactants apart. It's negative where the gas binds, before it reacts. Only places near the reacting sites were searched.", "eV": {"r²SCAN+rVV10": -0.4, "HSE06-D3(BJ)": -0.39, "rev-vdW-DF2": -0.37, "RPBE": -0.02}, "agreement": "The slab's 3 methods with dispersion agree on the sign, and span 0.03 eV, or 8% of r²SCAN+rVV10's value.", "zero_point_term_to_add_eV": {"r²SCAN+rVV10": 0.04}}, {"quantity": "reaction energy", "definition": "The energy of the path's end less that of the reactants apart. It's negative where the step releases energy. The product is the minimum in which this path ends, and may not be the lowest.", "eV": {"r²SCAN+rVV10": -1.21, "HSE06-D3(BJ)": -1.11, "rev-vdW-DF2": -1.01, "RPBE": -0.21}, "agreement": "The slab's 3 methods with dispersion agree on the sign, and span 0.20 eV, or 17% of r²SCAN+rVV10's value. RPBE, without dispersion, has the same sign as r²SCAN+rVV10.", "zero_point_term_to_add_eV": {"r²SCAN+rVV10": 0.12}}], "rate_constants": {"about": "log₁₀ of rates in s⁻¹ over one saddle at one site, by harmonic transition-state theory. Each takes its method's energies, and r²SCAN+rVV10's quantum vibrations of the atoms that the zero-point terms cover, with those under 50 cm⁻¹ raised to that. The spread is that of the methods with dispersion. It isn't the whole error, since tunnelling, other paths, anharmonic motion and the other atoms' entropy are left out. None is given where a barrier is too low for the theory, or from a molecule that the method binds by under 3kT. They haven't been checked against measurements, and aren't rates of growth or etching.", "tables": [{"of": "From the gas over saddle 1. It's for a free site and an ideal gas at 1 Torr, and holds while adsorbed molecules mostly desorb again. None is given where they would mostly fill the site. In HSE06-D3(BJ) and RPBE another of the path's rises is larger, so there the step can be slower than this.", "rates": [{"celsius": 25, "log10_per_second": {"r²SCAN+rVV10": -29.5, "HSE06-D3(BJ)": -32.1, "rev-vdW-DF2": -30.0, "RPBE": -38.1}, "spread_in_decades": 2.6}, {"celsius": 250, "log10_per_second": {"r²SCAN+rVV10": -15.5, "HSE06-D3(BJ)": -17.0, "rev-vdW-DF2": -15.8, "RPBE": -20.5}, "spread_in_decades": 1.5}, {"celsius": 600, "log10_per_second": {"r²SCAN+rVV10": -7.9, "HSE06-D3(BJ)": -8.8, "rev-vdW-DF2": -8.1, "RPBE": -10.9}, "spread_in_decades": 0.9}]}, {"of": "From the path's start over saddle 1. The molecule can desorb instead, so this doesn't rank gases by how readily they react. In HSE06-D3(BJ) another of the path's rises is larger, so there the step can be slower than this.", "rates": [{"celsius": 25, "log10_per_second": {"r²SCAN+rVV10": -25.6, "HSE06-D3(BJ)": -28.0, "rev-vdW-DF2": -25.6, "RPBE": null}, "spread_in_decades": 2.4}, {"celsius": 250, "log10_per_second": {"r²SCAN+rVV10": -9.2, "HSE06-D3(BJ)": -10.5, "rev-vdW-DF2": -9.2, "RPBE": null}, "spread_in_decades": 1.3}, {"celsius": 600, "log10_per_second": {"r²SCAN+rVV10": -0.5, "HSE06-D3(BJ)": -1.3, "rev-vdW-DF2": -0.5, "RPBE": null}, "spread_in_decades": 0.8}]}, {"of": "Backwards from the path's end over saddle 1. In HSE06-D3(BJ) and RPBE another of the path's rises is larger, so there the step can be slower than this.", "rates": [{"celsius": 25, "log10_per_second": {"r²SCAN+rVV10": -36.1, "HSE06-D3(BJ)": -37.0, "rev-vdW-DF2": -33.2, "RPBE": -27.9}, "spread_in_decades": 3.8}, {"celsius": 250, "log10_per_second": {"r²SCAN+rVV10": -14.2, "HSE06-D3(BJ)": -14.7, "rev-vdW-DF2": -12.5, "RPBE": -9.5}, "spread_in_decades": 2.2}, {"celsius": 600, "log10_per_second": {"r²SCAN+rVV10": -2.5, "HSE06-D3(BJ)": -2.8, "rev-vdW-DF2": -1.5, "RPBE": 0.3}, "spread_in_decades": 1.3}]}]}, "notes": ["Where two minima follow each other on the path, the saddle between them wasn't located. They can differ in conformation or in bonding.", "A separate search over sites and conformers found no product of this equation alone that lies more than 0.05 eV below this path's."], "states": {"about": "All of these are r²SCAN+rVV10's, unless a key names another method. An atom's number is its place in the cell, and a bonded neighbour is any atom within about 1.3 times the sum of the covalent radii, which at a saddle can be a mere contact. Energies count from the surface before the step, with any arriving gas far away. An imaginary wavenumber is from DFT's curvature along a direction that the optimiser's model gave, so its size is roughly a lower limit. Stiff vibrations are the harmonic ones above 1300 cm⁻¹, of the atoms around the reacting bonds alone. An atom's moment is that within its Voronoi cell. A slab's gap and edges are those of the whole thin slab at its k-points, surface states and underside included, so they aren't the material's own. Where a molecule has no bound empty level, its LUMO is a state of its box. The dipole is the whole cell's, and is positive where its positive end is on top. Bader's charges are from VASP's smooth valence density, in basins that critic2 found, and in tests lay up to 0.23 e from those of our DFT code (about 6% of Si's, and 10% of H's). ", "in_order": [{"state": "the surface before the step", "is": "a minimum", "lengths_Å": {"Si71–N58": 1.8}, "bonded_neighbours_Å": {"N58": "Si61 1.74, Si41 1.75, Si71 1.80", "Si71": "F95 1.58, N66 1.73, N70 1.77, N58 1.80"}, "bader_charges_e": {"N58": -2.29, "Si71": 3.12}, "gap_eV": {"r²SCAN+rVV10": 4.04, "HSE06-D3(BJ)": 4.97}, "band_edges_from_the_vacuum_eV": {"r²SCAN+rVV10": {"highest_filled": -6.24, "lowest_empty": -2.2}, "HSE06-D3(BJ)": {"highest_filled": -6.93, "lowest_empty": -1.96}}, "dipole_e_Å": -0.63}, {"state": "the arriving gas", "is": "a molecule of CH₃F", "lengths_Å": {"F100–C96": 1.39}, "stiff_vibrations_per_cm": [1467, 1481, 1483, 3018, 3108, 3110], "bonded_neighbours_Å": {"C96": "H99 1.09, H97 1.09, H98 1.09, F100 1.39", "F100": "C96 1.39"}, "bader_charges_e": {"C96": 0.56, "F100": -0.67}, "homo_lumo_gap_eV": {"r²SCAN+rVV10": 8.3, "HSE06-D3(BJ)": 9.04}}, {"state": "the path's start", "is": "a minimum", "energy_eV": -0.4, "lengths_Å": {"Si71–F100": 5.2, "N58–C96": 4.08, "F100–C96": 1.41, "Si71–N58": 1.79}, "stiff_vibrations_per_cm": [1465, 1477, 1489, 3035, 3142, 3143], "bonded_neighbours_Å": {"N58": "Si61 1.74, Si41 1.75, Si71 1.79", "Si71": "F95 1.59, N66 1.73, N70 1.77, N58 1.79", "C96": "H99 1.09, H97 1.09, H98 1.09, F100 1.41", "F100": "C96 1.41"}, "bader_charges_e": {"N58": -2.29, "Si71": 3.11, "C96": 0.49, "F100": -0.68, "sum over the atoms from the gas": 0.0}, "gap_eV": {"r²SCAN+rVV10": 4.05, "HSE06-D3(BJ)": 4.97}, "dipole_e_Å": -0.54}, {"state": "saddle 1", "is": "a saddle", "energy_eV": 1.85, "lengths_Å": {"Si71–F100": 1.82, "N58–C96": 3.64, "F100–C96": 1.48, "Si71–N58": 2.83}, "angles_deg": {"C96–F100–Si71": 132, "N58–Si71–F100": 62, "F100–C96–N58": 33, "Si71–N58–C96": 54}, "stiff_vibrations_per_cm": [1431, 1456, 1466, 3085, 3219, 3229], "bonded_neighbours_Å": {"N58": "Si61 1.63, Si41 1.66", "Si71": "F95 1.60, F100 1.82, N70 1.70, N66 1.70", "C96": "H99 1.08, H97 1.08, H98 1.09, F100 1.48", "F100": "C96 1.48, Si71 1.82"}, "bader_charges_e": {"N58": -2.18, "Si71": 3.11, "C96": 0.3, "F100": -0.73, "sum over the atoms from the gas": -0.01}, "gap_eV": {"r²SCAN+rVV10": 3.1, "HSE06-D3(BJ)": 4.06}, "dipole_e_Å": 0.24}, {"state": "intermediate 1", "is": "a minimum", "energy_eV": 1.74, "lengths_Å": {"Si71–F100": 1.77, "N58–C96": 3.72, "F100–C96": 1.5, "Si71–N58": 3.21}}, {"state": "intermediate 2", "is": "a minimum", "energy_eV": 1.57, "lengths_Å": {"Si71–F100": 1.74, "N58–C96": 2.93, "F100–C96": 1.55, "Si71–N58": 3.22}}, {"state": "saddle 2", "is": "a saddle", "energy_eV": 1.79, "lengths_Å": {"Si71–F100": 1.62, "N58–C96": 2.83, "F100–C96": 2.08, "Si71–N58": 3.26}, "angles_deg": {"C96–F100–Si71": 143, "N58–Si71–F100": 62, "F100–C96–N58": 70, "Si71–N58–C96": 70}, "stiff_vibrations_per_cm": [1347, 1459, 3030, 3237, 3282], "bonded_neighbours_Å": {"N58": "Si61 1.64, Si41 1.66", "Si71": "F95 1.59, F100 1.62, N70 1.71, N66 1.72", "C96": "H99 1.08, H97 1.08, H98 1.08", "F100": "Si71 1.62"}, "bader_charges_e": {"N58": -2.07, "Si71": 3.18, "C96": -0.11, "F100": -0.82, "sum over the atoms from the gas": -0.3}, "moments_muB": {"cell": 0.0, "C96": 0.2, "N58": -0.18}, "gap_eV": {"r²SCAN+rVV10": 0.6, "HSE06-D3(BJ)": 1.49}, "dipole_e_Å": -0.24}, {"state": "the path's end", "is": "a minimum", "energy_eV": -1.21, "lengths_Å": {"Si71–F100": 1.58, "N58–C96": 1.48, "F100–C96": 2.73, "Si71–N58": 3.59}, "stiff_vibrations_per_cm": [1461, 1501, 1517, 3101, 3163, 3231], "bonded_neighbours_Å": {"N58": "C96 1.48, Si61 1.70, Si41 1.74", "Si71": "F100 1.58, F95 1.59, N70 1.74, N66 1.75", "C96": "H97 1.08, H98 1.09, H99 1.09, N58 1.48", "F100": "Si71 1.58"}, "bader_charges_e": {"N58": -1.94, "Si71": 3.19, "C96": 0.44, "F100": -0.84, "sum over the atoms from the gas": -0.43}, "gap_eV": {"r²SCAN+rVV10": 4.16, "HSE06-D3(BJ)": 5.03}, "dipole_e_Å": -0.64}]}, "structures": {"about": "Positions in Å of the reacting groups and the atoms that hold them, with the vacuum along +z. The minima and saddles are r²SCAN+rVV10's. The slab is periodic in its plane, so two bonded atoms may be printed a cell apart.", "the path's start": "Si41 10.52 0.26 10.89; N58 10.48 1.36 12.25; Si61 9.42 2.74 12.23; N66 12.93 2.71 12.57; N70 13.06 -0.01 13.31; Si71 12.00 1.40 13.20; F95 11.52 1.77 14.67; C96 8.96 0.11 15.83; H97 9.05 0.14 16.91; H98 8.79 1.11 15.43; H99 9.83 -0.34 15.36; F100 7.84 -0.69 15.52", "saddle 1": "Si41 10.49 0.34 10.93; N58 10.26 1.42 12.17; Si61 9.37 2.78 12.19; N66 12.97 2.68 12.60; N70 13.28 -0.11 13.41; Si71 12.64 1.43 13.71; F95 13.15 1.97 15.12; C96 10.47 1.44 15.80; H97 9.99 0.53 16.17; H98 9.77 2.21 15.49; H99 11.29 1.78 16.42; F100 11.08 0.98 14.53", "saddle 2": "Si41 10.48 0.34 10.94; N58 10.16 1.42 12.16; Si61 9.34 2.83 12.19; N66 13.02 2.67 12.63; N70 13.33 -0.12 13.43; Si71 12.94 1.49 13.88; F95 13.96 1.91 15.02; C96 9.67 0.66 14.85; H97 10.15 -0.23 15.25; H98 9.33 0.66 13.82; H99 9.43 1.49 15.49; F100 11.54 1.56 14.68", "the path's end": "Si41 10.47 0.31 10.97; N58 10.10 1.37 12.30; Si61 9.30 2.88 12.19; N66 13.08 2.66 12.67; N70 13.40 -0.11 13.46; Si71 13.25 1.54 13.99; F95 14.60 1.85 14.76; C96 10.09 0.81 13.67; H97 11.04 0.38 13.93; H98 9.36 0.02 13.80; H99 9.87 1.58 14.40; F100 12.17 1.83 15.11"}, "notes_on_the_results": {"doubts": ["Another proposed path, which might be lower, came to nothing in DFT. A self-consistent calculation didn't converge.", "The single point of saddle 2 has a force of 0.33 eV/Å, where the run that made its structure had 0.03. That run had no spin, and the single point has moments."]}, "run_times": ["search for the lowest product with the learned potential PET-MAD and D3(BJ) (100 atoms): 315 s on 16 vCPUs (Intel Xeon).", "search for the step's paths with the learned potential PET-MAD and D3(BJ) (100 atoms): 5,091 s on 16 vCPUs (AMD EPYC).", "starts for a second search with the learned potential PET-MAD and D3(BJ) (100 atoms): 409 s on 8 vCPUs (AMD EPYC).", "searches for saddles and their ends with a learned potential, and not DFT (100 atoms): 83 s on one shared H100.", "single points on a second search's paths with the learned potential PET-MAD and D3(BJ) (100 atoms): 66 s on 4 vCPUs (AMD EPYC).", "r²SCAN+rVV10 relaxation in VASP, with the learned potential PET-MAD choosing the steps, 9 runs (95 to 100 atoms): 179 to 588 s each on 32 vCPUs (AMD EPYC, Intel Xeon).", "r²SCAN+rVV10 single point in VASP, after a rough start in RPBE, 18 runs (95 to 100 atoms): 146 to 887 s each on 32 vCPUs (AMD EPYC, Intel Xeon).", "r²SCAN+rVV10 relaxation of a molecule in VASP, with the learned potential PET-MAD choosing the steps (5 atoms): 391 s on 8 vCPUs (AMD EPYC).", "r²SCAN+rVV10 single point of a molecule in VASP, after a rough start in RPBE (5 atoms): 122 s on 8 vCPUs (AMD EPYC).", "r²SCAN+rVV10 search for saddles and their ends in VASP, with the learned potential PET-MAD choosing the steps, 2 runs (100 atoms): 15,687 to 65,422 s each on 32 vCPUs (Intel Xeon).", "first guesses at the step's saddles with the learned potential PET-MAD and D3(BJ) (100 atoms): 366 s on 16 vCPUs (Intel Xeon).", "relaxations with a learned potential, and not DFT (100 atoms): 19 s on one shared H100.", "checks of the proposed structures with the learned potential PET-MAD and D3(BJ) (100 atoms): 22 s on 8 vCPUs (AMD EPYC).", "rev-vdW-DF2 single point of a molecule in VASP, after a rough start in RPBE (5 atoms): 35 s on 8 vCPUs (AMD EPYC).", "RPBE single point of a molecule in VASP, after a rough start in RPBE (5 atoms): 16 s on 8 vCPUs (AMD EPYC).", "HSE06-D3(BJ) single point of a molecule in VASP, after a rough start in RPBE (5 atoms): 29 s on 8 vCPUs (AMD EPYC).", "rev-vdW-DF2 single point in VASP, after a rough start in RPBE, 5 runs (95 to 100 atoms): 102 to 1,197 s each on 16 vCPUs (AMD EPYC, Intel Xeon).", "RPBE single point in VASP, after a rough start in RPBE, 5 runs (95 to 100 atoms): 132 to 949 s each on 16 vCPUs (AMD EPYC, Intel Xeon).", "HSE06-D3(BJ) single point in VASP, after a rough start in RPBE, 5 runs (95 to 100 atoms): 168 to 1,476 s each on 32 vCPUs (AMD EPYC, Intel Xeon).", "r²SCAN+rVV10 force constants by finite differences in VASP, 5 runs (95 to 100 atoms): 1,586 to 3,811 s each on 32 vCPUs (AMD EPYC, Intel Xeon).", "r²SCAN+rVV10 force constants by finite differences in VASP (5 atoms): 581 s on 8 vCPUs (AMD EPYC)."]}